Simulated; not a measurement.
{"formula": "Ga3AlAs4", "space_group": "P-43m", "property": "a dopant's or impurity's charge states, levels and formation energy", "of": {"defect": "Si on As's site"}, "series": ["Guests on As's site in Ga3AlAs4 (P-43m)", "Si on As's site in different crystals"], "results": {"r²SCAN": {"method": {"name": "r²SCAN supercell at one k-point, searched from several starting structures in PBEsol, corrected for its size, and set against HSE06's band edges, with the energies of the states that are stable or nearly so from a larger supercell of 96 atoms at four k-points", "program": "VASP 6.6.1 for the supercells and the alignment of the band edges, and our DFT code for the host's permittivities, gap in HSE06 and competing phases, with our own scripts for the search, the relaxations and the size correction", "known_error": "As it's run here, 23 levels of single acceptors were 0.20 eV from measured ones on average, or 48% of their mean depth, and mostly too deep. It gave no value for 1 more, which may be the harder ones. The tests of the method as it's run here weren't blind: the calculation, and our rules for which values count, were refined after results on those cases had been seen, though nothing was fitted to them. With earlier builds and no larger supercell, a blind test missed our pass mark on 15 acceptors, whose depths were 0.20 eV from measured ones on average (75% of the mean depth), and mostly too large. Formation energies were checked only for 8 interstitial 3d metals in Si, and were 0.43 eV (16%) from measured ones on average, and mostly too low.", "formation_energies": "They are VASP's, all shifted by under 0.01 eV, which is our DFT code's difference from it on single points at a charge of −1, each with its own elements. That is because VASP's PAW files here are lighter."}, "values": {"host_band_gap_in_HSE06_eV": 1.67, "stable_charges": [0, -1], "transition_levels": [{"charges": "0/-1", "above_valence_band_eV": 0.11, "below_conduction_band_eV": 1.56, "kind": "probably a shallow acceptor"}], "formation_energy_with_fermi_level_at_valence_band_top_eV": {"0": 1.16, "-1": 1.27}, "formation_energy_with_fermi_level_in_mid_gap_eV": 0.43, "growth_for_these_energies": {"favours_the_defect": "most", "chemical_potentials_from_elements_at_0_K_eV": {"Si": 0.0, "As": -0.9}, "in_equilibrium_with": ["elemental Ga", "elemental Si", "solid GaAs from the Materials Project"]}, "unpaired_electrons": {"0": 1, "-1": 0}}, "bader_charges": {"method": "Bader's partition of r²SCAN's density in our DFT code, on VASP's structures and spins, in units of e. They are usually much smaller than formal charges.", "by_the_cell's_charge": {"0": {"guest": -0.62, "atom_that_it_replaces": -1.1, "nearest_neighbours": [{"element": "Ga", "count": 3, "mean_charge": 0.59, "in_the_perfect_crystal": 0.77}, {"element": "Al", "count": 1, "mean_charge": 2.01, "in_the_perfect_crystal": 2.1}]}, "−1": {"guest": -0.73, "atom_that_it_replaces": -1.1, "nearest_neighbours": [{"element": "Ga", "count": 3, "mean_charge": 0.57, "in_the_perfect_crystal": 0.77}, {"element": "Al", "count": 1, "mean_charge": 2.05, "in_the_perfect_crystal": 2.1}]}}}, "second_code": {"method": "Our DFT code repeated the stable states in r²SCAN as single points on VASP's structures and spins, with its own PAW files and its own energies of the elements. It then searched each for a lower electronic state, with the spin free and the atoms held. The structures, the band edges, any change in a larger supercell and any hydrogen-like estimate are taken from the first calculation, so those aren't checked.", "levels_above_valence_band": {"(0/−1)": {"VASP_eV": 0.11, "dft_eV": 0.11, "difference_as_percent_of_the_gap": 0.2}}, "formation_energy_from_the_elements_in_mid_gap": {"VASP_eV": 1.34, "dft_eV": 1.34, "difference_as_percent": -0.1}, "search_by_charge": {"0": "It found no state more than 0.05 eV lower.", "−1": "It found no state more than 0.05 eV lower."}}}, "HSE06": {"method": {"name": "HSE06 supercell at one k-point, with the atoms relaxed from where r²SCAN left them after a search in PBEsol, and corrected for its size, with r²SCAN's changes of energy in a larger supercell of 96 atoms at four k-points", "program": "Our DFT code, after the semilocal runs in VASP 6.6.1, with our own scripts for the search, the relaxations and the size correction", "known_error": "As it's run here, 22 levels of single acceptors were 0.12 eV from measured ones on average, or 29% of their mean depth. It gave no value for 2 more, which may be the harder ones. The tests of the method as it's run here weren't blind: the calculation, and our rules for which values count, were refined after results on those cases had been seen, though nothing was fitted to them."}, "values": {"host_band_gap_eV": 1.67, "stable_charges": [0, -1], "transition_levels": [{"charges": "0/-1", "below_conduction_band_eV": 1.43, "doubt": "Its hole may be widely spread, which in so small a cell makes it too deep"}]}}, "DD-RSH-CAM": {"method": {"name": "DD-RSH-CAM supercell at one k-point, with the atoms relaxed from where r²SCAN left them after a search in PBEsol, and corrected for its size, with r²SCAN's changes of energy in a larger supercell of 96 atoms at four k-points", "program": "Our DFT code, after the semilocal runs in VASP 6.6.1, with our own scripts for the search, the relaxations and the size correction", "known_error": "As it's run here, 20 levels of single acceptors were 0.53 eV from measured ones on average, or 122% of their mean depth, and mostly too deep. We count that as a miss. It gave no value for 4 more, which may be the harder ones. The tests of the method as it's run here weren't blind: the calculation, and our rules for which values count, were refined after results on those cases had been seen, though nothing was fitted to them."}, "values": {"host_band_gap_eV": 1.89, "stable_charges": [0, -1], "transition_levels": [{"charges": "0/-1", "above_valence_band_eV": 0.3, "below_conduction_band_eV": 1.59, "doubt": "Its hole may be widely spread, which in so small a cell makes it too deep"}]}}}, "formation_energy_from_the_elements_in_mid_gap": {"about": "The guest comes from its element at 0 K, and any atom that it replaces returns to its own, so no compound limits their chemical potentials. The Fermi level is in the middle of HSE06's gap, and each method has its own lowest charge there. The elements have r²SCAN's structures and magnetic orders in each method, but for weak moments and moves worth under 0.05 eV, and any change that r²SCAN found in a larger supercell is added in each. Unless it's noted otherwise, the r²SCAN and rev-vdW-DF2 values are VASP's, shifted by our DFT code's difference from it on single points in r²SCAN. The HSE06 value comes from the same code and supercells as its levels, with no dispersion forces. The rev-vdW-DF2 value comes from single points in VASP on r²SCAN's structures and spins, at each charge within 0.5 eV of the lowest in r²SCAN. HSE06's and rev-vdW-DF2's formation energies haven't been checked against measurements.", "r²SCAN": {"program": "VASP, shifted towards our DFT code", "charge": -1, "energy_eV": 1.34}, "HSE06": {"program": "our DFT code", "charge": -1, "energy_eV": 1.41, "by_charge_with_fermi_level_at_valence_band_top_eV": {"0": 2.0, "−1": 2.24}}, "rev-vdW-DF2": {"program": "VASP, shifted towards our DFT code", "charge": -1, "energy_eV": 1.13}, "agreement": {"on_the_sign": "they agree", "spread_eV": 0.28, "spread_as_percent_of_the_mean_size": 22}}, "explaining_quantities": {"about": "These are for the first supercell, and the charges that came out stable, except those whose energy is only an estimate. Each functional relaxes from the last one's structure, and stops once it's predicted to gain under 8 meV more (16 in r²SCAN, after its first step), so distances may be a few hundredths of an Å off its own minimum, or still the last one's. One k-point can split bonds that should be equal, by as much as 6% for a soft centre in a narrow gap, and so a splitting of that size doesn't show a real distortion. A guest's move off its site may be false too. Orbitals are Kohn–Sham ones at the supercell's one k-point, which misses the band edges, and count from that functional's own valence-band top with no correction for the cell's charge, so they aren't transition levels. The nearest atoms needn't all be bonded.", "host_band_edges_on_r²SCAN's_structure_with_the_mean_potentials_aligned": {"r²SCAN": {"valence_band_top_eV": 0.0, "conduction_band_bottom_eV": 1.28}, "HSE06": {"conduction_band_bottom_eV": 1.49}}, "host_static_permittivity_in_r²SCAN_principal_values": [12.6, 12.6, 12.6], "r²SCAN": {"moments_and_shares": "within VASP's atomic spheres", "nearest_atoms_of_the_replaced_atom_Å": {"Al": [2.45], "Ga": [2.46, 2.46, 2.46]}, "by_charge": {"0": {"no_atom_moved_in_this_functional": true, "nearest_atoms_Å": {"Ga": [2.38, 2.38, 2.41], "Al": [2.49]}, "guest_off_its_site_Å": 0.04, "largest_move_of_a_host_atom_Å": 0.08, "the_cell's_moment_μB": 1, "moment_on_the_guest_μB": 0.1, "highest_filled_orbital": {"eV": -0.51, "percent_on_the_guest": 7}, "lowest_empty_orbital": {"percent_on_the_guest": 16}}, "-1": {"no_atom_moved_in_this_functional": true, "nearest_atoms_Å": {"Ga": [2.38, 2.38, 2.38], "Al": [2.41]}, "guest_off_its_site_Å": 0.02, "largest_move_of_a_host_atom_Å": 0.09, "the_cell's_moment_μB": 0, "highest_filled_orbital": {"eV": -0.38, "percent_on_the_guest": 12}, "lowest_empty_orbital": {"eV": 1.96, "percent_on_the_guest": 0}}}}, "HSE06": {"moments_and_shares": "Hirshfeld's and Voronoi's, in our DFT code", "nearest_atoms_of_the_replaced_atom_Å": {"Al": [2.45], "Ga": [2.46, 2.46, 2.46]}, "by_charge": {"0": {"nearest_atoms_Å": {"Ga": [2.39, 2.39, 2.42], "Al": [2.53]}, "guest_off_its_site_Å": 0.07, "largest_move_of_a_host_atom_Å": 0.08, "the_cell's_moment_μB": 1, "moment_on_the_guest_μB": 0.27, "highest_filled_orbital": {"eV": -0.55, "percent_on_the_guest": 9}, "lowest_empty_orbital": {"eV": 0.08, "percent_on_the_guest": 24}}, "-1": {"no_atom_moved_in_this_functional": true, "nearest_atoms_Å": {"Ga": [2.38, 2.38, 2.38], "Al": [2.41]}, "guest_off_its_site_Å": 0.02, "largest_move_of_a_host_atom_Å": 0.09, "the_cell's_moment_μB": 0, "highest_filled_orbital": {"eV": -0.43, "percent_on_the_guest": 15}, "lowest_empty_orbital": {"eV": 2.3, "percent_on_the_guest": 2}}}}, "DD-RSH-CAM": {"moments_and_shares": "Hirshfeld's and Voronoi's, in our DFT code", "nearest_atoms_of_the_replaced_atom_Å": {"Al": [2.45], "Ga": [2.46, 2.46, 2.46]}, "by_charge": {"0": {"nearest_atoms_Å": {"Ga": [2.39, 2.39, 2.43], "Al": [2.52]}, "guest_off_its_site_Å": 0.06, "largest_move_of_a_host_atom_Å": 0.08, "the_cell's_moment_μB": 1, "moment_on_the_guest_μB": 0.26, "highest_filled_orbital": {"eV": -0.51, "percent_on_the_guest": 16}, "lowest_empty_orbital": {"percent_on_the_guest": 23}}, "-1": {"no_atom_moved_in_this_functional": true, "nearest_atoms_Å": {"Ga": [2.38, 2.38, 2.38], "Al": [2.4]}, "guest_off_its_site_Å": 0.02, "largest_move_of_a_host_atom_Å": 0.09, "the_cell's_moment_μB": 0, "highest_filled_orbital": {"eV": -0.4, "percent_on_the_guest": 15}, "lowest_empty_orbital": {"eV": 2.34, "percent_on_the_guest": 2}}}}}, "structure": {"host": {"relaxed_in": "r²SCAN", "relaxed_by": "our DFT code", "cell": {"a": 5.671}, "sites": [["Ga", "3c", 0, 0.5, 0.5], ["Al", "1a", 0, 0, 0], ["As", "4e", 0.2498, 0.2498, 0.2498]], "starting_structure": "an ordered model of a disordered alloy, made by putting other elements into a structure from the Materials Project or the Crystallography Open Database and relaxing it with the learned potential PET-OMat"}, "defect_in_r²SCAN": {"supercell_vectors_Å": [[-5.671, -5.671, 5.671], [-5.671, 5.671, 5.671], [-5.671, 0.0, -11.342]], "the_16_nearest_atoms_from_the_guest_by_charge_Å": {"0": [["Ga", -1.42, 1.36, 1.35], ["Ga", 1.36, 1.36, -1.41], ["Ga", 1.35, -1.48, 1.35], ["Al", -1.42, -1.47, -1.41], ["As", 2.79, -0.04, 2.79], ["As", 2.82, 2.82, -0.04], ["As", -0.04, 2.82, 2.82], ["As", 2.81, -0.01, -2.85], ["As", -2.84, -0.01, 2.82], ["As", -2.83, -0.02, -2.83], ["As", -0.01, 2.82, -2.85], ["As", -2.86, 2.83, -0.01], ["As", 2.83, -2.88, -0.01], ["As", -0.02, -2.88, 2.83], ["As", -0.01, -2.87, -2.85], ["As", -2.85, -2.87, -0.01]], "-1": [["Ga", -1.35, 1.39, 1.38], ["Ga", 1.37, -1.36, 1.38], ["Ga", 1.38, 1.39, -1.36], ["Al", -1.39, -1.39, -1.39], ["As", -2.82, -2.83, 0.0], ["As", 2.84, -2.82, 0.03], ["As", -2.82, 0.03, 2.84], ["As", -2.83, 0.0, -2.83], ["As", 0.0, -2.83, -2.83], ["As", 2.84, 0.03, -2.81], ["As", 0.02, -2.82, 2.85], ["As", -2.82, 2.85, 0.03], ["As", 0.03, 2.86, -2.82], ["As", 2.84, 0.0, 2.85], ["As", 2.85, 2.86, -0.01], ["As", -0.01, 2.86, 2.85]]}}}, "notes": {"on all the methods": ["Charges from +3 to −1 were calculated, in a supercell of 48 atoms whose images lie 9.8 Å apart. There, at one mean-value k-point, away from Γ, VASP relaxed 31 defect structures with PBEsol, and then, with r²SCAN, the best at each charge that the defect held. A relaxation stops, often at its first step in the second functional, once it is predicted to gain under 4 meV more in the first or 8 meV in the second (16 after its first step), and that gain is counted. One that runs out of steps may have up to 50 meV left. The size correction (after Kumagai and Oba) uses a static permittivity of 12.6. Of the structures in PBEsol, 8 began from random distortions, at charges of 0 and −1. Where PBEsol left other forms near the best there, the lowest few were relaxed in r²SCAN too. That stage found no clearly lower state that is counted.", "Only the nearest neighbours are listed, so longer bonds may be left out.", "Every value leaves out spin–orbit coupling, which in r²SCAN narrows the host's gap by 0.10 eV (8%).", "The host was relaxed with its symmetry kept. On a coarser k-mesh that both codes took, VASP's gap with the supercell's PAW files differs from our DFT code's in HSE06 by −0.017 eV (−1.0%), and in DD-RSH-CAM by −0.084 eV (−4.5%). The conduction-band bottom is set by our DFT code's gap, so depths below it from VASP's cells would change by as much against VASP's own.", "DD-RSH-CAM's share of exact exchange comes from the electronic permittivity in r²SCAN, and wasn't made self-consistent. Fitted to the screening in the random-phase approximation on r²SCAN's bands, its inverse range is 1.20 Å⁻¹.", "The search can still miss a lower structure. In 91 settled defects of a random sample, twelve further random starting structures at each charge that they held lowered the least energy at some Fermi level by over 0.1 eV in 11, in r²SCAN's first supercell. The median of those falls was 0.4 eV (17% of the gap), and the largest 1.9 eV. Counting unstable charges too, 27 of 424 states fell by over 0.1 eV. This record's values include no such further random structures.", "To scale any error here, 0.1 eV is 6% of this crystal's gap in HSE06. The tests and other runs of ours that the methods' notes cite mostly used earlier builds of the programs."], "on r²SCAN": ["Aligned by the mean electrostatic potential, HSE06's valence-band top lies 0.18 eV below r²SCAN's, and its conduction-band bottom 0.21 eV above r²SCAN's, whose gap is 1.28 eV with the supercell's settings. Unless it is said below, a deep level stays put while those edges move, so its depth changes by that edge's shift.", "With r²SCAN, VASP also relaxed the states that are stable or nearly so in a larger supercell, of 96 atoms whose images lie 13.9 Å apart, and corrected them likewise. That changed their energies by −0.33 eV at 0 and 0.00 eV at −1. In that cell they and the perfect crystal were last relaxed with four k-points in place of one, which by itself changed their energies by up to 0.01 eV, except that a state with a trapped or a widely spread carrier kept one, and takes that change from a state without it. The results include those changes, while the structures are the first cell's. Any other charge takes the change of the nearest one that was repeated. Counting from the valence-band top, the first cell alone gave (0/−1) shallow, about 0.043 eV from the valence-band top by a hydrogen-like model.", "At a charge of 0 the hole has a wide orbital made of the band's own states, so that hole's energy is counted from the valence-band top, and moves with it from r²SCAN to HSE06.", "At a charge of −1, it has 3 Ga at 2.38 Å and 1 Al at 2.41 Å, where As had 1 Al at 2.45 Å and 3 Ga at 2.46 Å. At a charge of 0, with one unpaired electron, it has 3 Ga at 2.38 to 2.41 Å and 1 Al at 2.49 Å, where As had 1 Al at 2.45 Å and 3 Ga at 2.46 Å.", "These energies put the crystal 3 meV per atom above its competing phases of other formulas, which is within the functional's error, so it is taken as level with them, which narrows the chemical potentials' range or fixes them.", "With the Fermi level at the valence-band top, the formation energy is 3.47 eV at a charge of +3 and 1.69 eV at +1. By these runs those charges are never stable, and in a larger cell the defect may not keep them.", "With the Fermi level less than 0.40 eV below the conduction-band bottom its energy is below zero, so it would form until it had pushed the Fermi level back.", "The level (0/−1) is probably shallow, since nearly all of its depth is the correction for the cell's size.", "The chemical potentials rest on energies at 0 K in r²SCAN, by our DFT code, of the elements, the host and any competing phases, each relaxed within its symmetry and searched for lower magnetic states in small cells. Those phases were picked from lists of known and predicted crystals by earlier calculations and learned potentials' estimates, so one may have been missed. Unmeasured cells that seem to be only the host with a little of the guest weren't counted."], "on HSE06": ["Our DFT code then relaxed the perfect cell and four of the defect's structures in HSE06, on the same lattice. The perfect cell's atoms hardly moved. The valence-band top and the gap of 1.67 eV are HSE06's by our DFT code for the crystal's own cell, whose atoms were relaxed likewise, but on a k-mesh and with its symmetry kept. That hardly changed the gap.", "A carrier that is widely spread in r²SCAN isn't shown to be localised in the hybrid. In so small a cell such a hole's exchange with itself and the size correction tend to make its level too deep, and it may really be shallow.", "At each structure's end our DFT code searched for a lower electronic state, with the net spin free. The atoms were held in that search, so it can miss a state that is lower only once they have moved. For the states that count it found none more than 0.03 eV lower.", "With r²SCAN, VASP also relaxed the states that are stable or nearly so in a larger supercell, of 96 atoms whose images lie 13.9 Å apart, and corrected them likewise. That changed their energies by −0.33 eV at 0 and 0.00 eV at −1. In that cell they and the perfect crystal were last relaxed with four k-points in place of one, which by itself changed their energies by up to 0.01 eV, except that a state with a trapped or a widely spread carrier kept one, and takes that change from a state without it. HSE06 wasn't run in that cell, and its energies at those charges are given the same changes. Any other charge takes the change of the nearest one that was repeated.", "As the Fermi level rises through the gap, the defect's charge goes from 0 to −1. (0/−1) lies 0.24 eV above the valence-band top and 1.43 eV below the conduction-band bottom. No positive state was found to be stable in the gap (though the crossing (+1/0) lies only 0.46 eV inside the valence band).", "Counting from the valence-band top, the study from r²SCAN's energies, in the same gap, has (0/−1) at 0.11 eV.", "At a charge of −1, it has 3 Ga at 2.38 Å and 1 Al at 2.41 Å, where As had 1 Al at 2.45 Å and 3 Ga at 2.46 Å. At a charge of 0, with one unpaired electron and 40% of the atoms' spin on one Si and one Al, it has 3 Ga at 2.39 to 2.42 Å and 1 Al at 2.53 Å, where As had 1 Al at 2.45 Å and 3 Ga at 2.46 Å.", "The defect's own relaxation in HSE06 gained 0.06 eV at +3, 0.04 eV at +1, 0.02 eV at 0 and 0.00 eV at −1.", "The following capture's numbers are only for information, and aren't settled, since a carrier has a wide orbital, which so small a cell confines. At a charge of 0 the defect can capture an electron from the conduction-band bottom, which frees 1.43 eV. Of that relaxation, 0.03 eV is the correction for the cell's size, mostly for the ions' polarisation beyond it. The motion and its forces are only those within the cell. By the forces that set off that motion, the phonons' mean energy is 39 meV, and so the Huang–Rhys factor is 4.7. That makes the band 0.20 eV wide at half its height in the cold, and 0.25 eV at 300 K. The two states' parabolas cross 2.2 eV up, which is the classical barrier to capture without light. Any error in HSE06's gap passes into these energies."], "on DD-RSH-CAM": ["Our DFT code then relaxed the perfect cell and four of the defect's structures in DD-RSH-CAM, on the same lattice. The perfect cell's atoms moved by up to 0.01 Å, which gained 0.01 eV, and the defect's structures were given the same moves beforehand. The valence-band top and the gap of 1.89 eV are DD-RSH-CAM's by our DFT code for the crystal's own cell, whose atoms were relaxed likewise, but on a k-mesh and with its symmetry kept. That widened the gap by 0.01 eV. DD-RSH-CAM's share of exact exchange falls from 100% at short range to 9% at long range, which is the inverse of the crystal's electronic permittivity, and is half way between at 0.4 Å.", "A carrier that is widely spread in r²SCAN isn't shown to be localised in the hybrid. In so small a cell such a hole's exchange with itself and the size correction tend to make its level too deep, and it may really be shallow.", "At each structure's end our DFT code searched for a lower electronic state, with the net spin free. The atoms were held in that search, so it can miss a state that is lower only once they have moved. For the states that count it found none more than 0.03 eV lower.", "With r²SCAN, VASP also relaxed the states that are stable or nearly so in a larger supercell, of 96 atoms whose images lie 13.9 Å apart, and corrected them likewise. That changed their energies by −0.33 eV at 0 and 0.00 eV at −1. In that cell they and the perfect crystal were last relaxed with four k-points in place of one, which by itself changed their energies by up to 0.01 eV, except that a state with a trapped or a widely spread carrier kept one, and takes that change from a state without it. DD-RSH-CAM wasn't run in that cell, and its energies at those charges are given the same changes. Any other charge takes the change of the nearest one that was repeated.", "As the Fermi level rises through the gap, the defect's charge goes from 0 to −1. (0/−1) lies 0.30 eV above the valence-band top and 1.59 eV below the conduction-band bottom. No positive state was found to be stable in the gap (though the crossing (+1/0) lies only 0.37 eV inside the valence band).", "Counting from the valence-band top, the study from r²SCAN's energies, in HSE06's gap of 1.7 eV, has (0/−1) at 0.11 eV. That puts (0/−1) 1.56 eV below HSE06's conduction-band bottom.", "At a charge of −1, it has 3 Ga at 2.38 Å and 1 Al at 2.40 Å, where As had 1 Al at 2.45 Å and 3 Ga at 2.46 Å. At a charge of 0, with one unpaired electron and 38% of the atoms' spin on one Si and one Al, it has 3 Ga at 2.39 to 2.43 Å and 1 Al at 2.52 Å, where As had 1 Al at 2.45 Å and 3 Ga at 2.46 Å.", "The defect's own relaxation in DD-RSH-CAM gained 0.02 eV at +3, 0.02 eV at +1, 0.02 eV at 0 and 0.00 eV at −1.", "The following capture's numbers are only for information, and aren't settled, since a carrier has a wide orbital, which so small a cell confines. At a charge of 0 the defect can capture an electron from the conduction-band bottom, which frees 1.59 eV. Of that relaxation, 0.03 eV is the correction for the cell's size, mostly for the ions' polarisation beyond it. The motion and its forces are only those within the cell. By the forces that set off that motion, the phonons' mean energy is 39 meV, and so the Huang–Rhys factor is 4.3. That makes the band 0.19 eV wide at half its height in the cold, and 0.24 eV at 300 K. The two states' parabolas cross 3.1 eV up, which is the classical barrier to capture without light. Any error in DD-RSH-CAM's gap passes into these energies."]}, "run_times": ["HSE06 single point, with a search for lower states, in our DFT code, 2 runs (48 atoms): 52 to 113 s each on 8 vCPUs (AMD EPYC).", "HSE06 relaxation, with a search for lower states, in our DFT code, 5 runs (48 atoms): 70 to 752 s each on 8 vCPUs (AMD EPYC, Intel Xeon).", "HSE06 band edges of the host in our DFT code (8 atoms): 5 s on 16 vCPUs (AMD EPYC).", "HSE06 relaxation of the host's own cell in our DFT code (8 atoms): 14 s on 8 vCPUs (AMD EPYC).", "HSE06 band edges of the host in our DFT code (8 atoms): 12 s on 8 vCPUs (AMD EPYC).", "DD-RSH-CAM single point, with a search for lower states, in our DFT code, 2 runs (48 atoms): 65 to 141 s each on 8 vCPUs (AMD EPYC).", "DD-RSH-CAM relaxation, with a search for lower states, in our DFT code, 5 runs (48 atoms): 105 to 505 s each on 8 vCPUs (AMD EPYC, Intel Xeon).", "DD-RSH-CAM band edges of the host in our DFT code (8 atoms): 8 s on 16 vCPUs (AMD EPYC).", "DD-RSH-CAM relaxation of the host's own cell in our DFT code (8 atoms): 29 s on 8 vCPUs (Intel Xeon).", "DD-RSH-CAM band edges of the host in our DFT code (8 atoms): 76 s on 8 vCPUs (Intel Xeon).", "HSE06 single point of a reference in our DFT code, 2 runs (2 atoms): 7 to 28 s each on 8 vCPUs (AMD EPYC).", "r²SCAN single point, with a search for lower states, in our DFT code, 3 runs (48 atoms): 27 to 55 s each on 8 vCPUs (AMD EPYC).", "r²SCAN single point of a reference in our DFT code, 2 runs (2 atoms): 2 to 5 s each on 8 vCPUs (AMD EPYC)."]}